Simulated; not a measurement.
{"formula": "FeS2", "space_group": "Pa-3", "property": "the elastic constants, and the bulk, shear and Young's moduli", "method": {"name": "small strains, starting from the crystal as relaxed in MS2", "program": "VASP 6.6.1", "run_in": "MS2", "as_run": ["VASP strained the relaxed crystal, in MS2."], "in_general": "The cell is strained slightly along each independent direction, its atoms are relaxed, and the elastic constants are read from the stresses, in the ground state's own method and magnetic order. The moduli are Hill's means for a dense polycrystal at 0 K. They say how a perfect crystal gives at first, and nothing of when it yields or breaks. Our DFT code, VASP or ABINIT gives the forces and stresses, and our own scripts fit the constants to them. Outside our DFT code they also relax the atoms, and they correct VASP's stress for its cutoff."}, "notes": ["VASP strained the relaxed crystal, in MS2."], "values": {"bulk_modulus_in_GPa": 141, "shear_modulus_in_GPa": 141, "Young's_modulus_in_GPa": 317}, "structure": {"cell": {"a": 5.429}, "sites": [["Fe", "4a", 0, 0, 0], ["S", "8c", 0.3875, 0.3875, 0.3875]], "relaxed_in": "MS2", "starting_structure": "a measured one from the Crystallography Open Database"}, "notes_on_the_results": {"notes": ["Elastic constants in GPa (atoms relaxed under strains of about 1%): C₁₁ = 384, C₁₂ = 19.7, C₄₄ = 119.", "A polycrystal, by Hill's mean: bulk modulus 141 GPa, shear modulus 141 GPa, Young's modulus 317 GPa, Poisson's ratio 0.13."]}, "run_times": {"this_calculation": ["The learned potential PET-OMat, finite-difference Hessian to precondition DFT's relaxation, 2 runs (12 atoms): 10 to 11 s each on 4 vCPUs (Intel Xeon).", "VASP, MS2 relaxation in a fixed cell for the elastic constants, 2 runs (12 atoms, 108 k-points, 3 steps): 5.8 to 6.9 min each on 16 vCPUs (Intel Xeon).", "Together these used 3.4 vCPU-hours."]}}